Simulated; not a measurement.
{"property": "capture of carriers at a defect's level", "host": "bixbyite In₂O₃", "formula": "In2O3", "space_group": "Ia-3", "defect": "N on a site of O next to a vacancy of In", "symbol": "N_O–v_In", "level": "(+2/+1)", "lies_on": "site 2 of In's 2 kinds (6 O at a mean 2.19 Å in the crystal)", "series": ["Capture at the levels of N_O–v_In in bixbyite In₂O₃", "Capture at the (+2/+1) level of N_O in bixbyite In₂O₃, alone and with a neighbouring defect", "Capture at the (+2/+1) level of v_In in bixbyite In₂O₃, alone and with a neighbouring defect"], "method": "Every value is calculated by DFT, and not measured, in our plane-wave PAW DFT code. Each is under its method's name: the screened hybrid HSE06; DD-r²SCAN, which is r²SCAN with a share of 1/ε∞ = 0.232 of unscreened exact exchange; the middle-range hybrid HISS; or plain r²SCAN, whose gap is too narrow. The cell has 160 sites, on r²SCAN's lattice, with one mean-value k-point and smooth cutoffs centred on 510 eV (HSE06 and HISS) and 540 eV (DD-r²SCAN and r²SCAN). Each charge's start came from a search of many sites, shapes and spins in r²SCAN and HSE06, on an earlier build. HSE06 relaxed those starts. To find two states that a downhill path joins, one charge's structure is then given the other charge and relaxed. Each method relaxed both states at those spins, and followed each along the line through the minima, with closed shells kept unpolarised. Lower electronic states were searched for at both minima's structures, and not at the other points. The points take a looser SCF tolerance than the default, which moved a test's energy by under 0.2 meV. Where the carrier leaves its orbital on the defect, the difference of the two curves is extended as a straight line. Levels have Kumagai and Oba's correction (Phys. Rev. B 89, 195205), and count from that method's own band edges. The ions beyond the cell are added, as a second vibration that a point charge displaces, to the relaxation energies, Huang–Rhys factors, light, barriers and cross-sections. Cross-sections follow Alkauskas, Yan and Van de Walle (Phys. Rev. B 90, 075202), on each method's anharmonic curves. All take HSE06's electron–phonon coupling with the bands within 26 meV of the edge, uncorrected for the cell's charge, and a point charge's Sommerfeld factor at HSE06's harmonic mean mass. That analysis is by our own code. There is no spin–orbit coupling, dispersion term, vibrational entropy or narrowing of the gap by vibrations.", "lab_check": {"result": "This kind missed most of the marks that were set before it was compared with measurements. Only its levels passed. The figures are HSE06's, mostly for Si, Ge and GaN, and no gate oxide or silicon nitride was checked.", "levels": "Passed in HSE06 and DD-r²SCAN, and missed in the other two. 55 of 57 were found, and missed by 0.13 eV on average (10% of the gap), and by up to 0.67. DD-r²SCAN's missed by 0.13, HISS's by 0.18 and r²SCAN's by 0.28. Differences within a host missed by 0.14 eV, which is 90% of their mean size, though those over 0.2 eV had the right sign in 93% of pairs. The only three in oxides (Ga₂O₃ and ZnO) were all about 0.4 eV too shallow (34 to 71% of their depth). HSE06's gaps of GaN and AlN are 8% too narrow, and the other hybrids' 5 to 16% too wide. Oxides' gaps may be further off.", "relaxation_energies": "Missed. 20 were too large by 0.17 eV on average (53% of the measured mean), as an offset and not a factor, and the other hybrids' were larger still. In GaN about 0.07 eV of that comes from how the measured ones are defined. Changes within a host were good to 28%, and those over 0.1 eV had the right sign in 96% of pairs. Ten phonon energies were 37% too low, largely as they leave out the ions beyond the cell.", "light": "Missed. All 16 energies were too low, by 0.45 eV on average (17%; DD-r²SCAN's missed by 12% and HISS's by 11%) and by up to 1.3 in ZnO, though changes over 0.2 eV within a host all had the right sign. Ten widths in GaN were within 11% on average, but their order was unreliable.", "cross_sections": "Missed badly. 30 of 44 got a value. The 16 that release under three times their relaxation energy were off by a median factor of 10, and by up to 10⁵. The other 14 were off by a median factor of about 6,000, and by up to 10¹⁰ or more, nearly all too low, as were all 7 at attractive centres.", "barriers": "Missed. The cross-sections' own had a value for only 11, which missed by 0.02 eV on average, or as much as their size. Of the 16 classical barriers on the curves, 8 were under 0.1 eV, and the rest were 0.12 to 2.3 eV. So a high barrier or a small cross-section here doesn't show that the real capture is slow."}, "known_error": "A random sample, of 69 levels of 25 defects, was repeated in HSE06 in a cell about twice as large, at one k-point. In gaps over 2 eV the levels moved by 0.3% of the gap on average, the relaxation energies by 1.5% of their mean and the barriers by 5% of theirs. In narrower gaps those were 1.3%, 7% and 27%, the last mostly in a few cases. Cross-sections typically moved under twofold, but at worst by over 10⁵ (in Ge). By the later, fuller set of those repeats, about one in nine distances between the minima, and one in seven Huang–Rhys factors, moved by 10% or more. Searching 26 crossings in all coordinates changed their barriers by about 20% of their mean, and lowered 5 by over 0.1 eV. In a small cell, VASP's HSE06 repeated 172 sums of the two relaxation energies to 0.3% of their mean in the wider gaps, and to 0.5% in the narrower. In one more it ended in another electronic state, and was 55% higher. A barrier that rests on an extended curve is rough. Searching 61 defects again, with three times the random moves, found a lower state at 7 of their 183 stable charges (4%).", "definitions": "Q is the mass-weighted distance along the straight line from the higher charge's minimum (x = 0) to the lower's (x = 1). A charge's relaxation energy is its energy at the other's structure above its own minimum. Its phonon energy is from the cell's curvature along Q about that minimum, and its Huang–Rhys factor counts the phonons in its relaxation. A barrier on the curves is the least classical energy at which the two states meet, with the carrier at its band's edge. Tunnelling or a crossing off the line can make a real activation energy far lower, and a repulsive centre's field adds to it. Marcus's is (released − λ)²/4λ, for the mean relaxation energy λ, where the two are within twofold. A capture is inverted if it releases more than the final charge's relaxation energy. Light's energies are vertical ones, between the level and that band's edge. They're given where they lie in the gap and both charges keep the carrier on the defect, and don't show that it glows. A width is at half height, for a Gaussian. It takes one vibration along the line for all those in the cell, and so is narrower than they would give wherever soft and stiff ones both take part. A cross-section is for direct capture by many phonons alone, into one final structure, and is the coefficient over √(3kT/m), with the density-of-states mass. It leaves out capture through excited or hydrogen-like states, other vibrations, Auger capture and light, so a real one can be far larger. The carrier is taken to be in its band, though many oxides trap holes by themselves. A host's atom between the sites, with an empty site beside it, has sometimes just swung aside by about 1 Å, with its bonds whole. A small v is a vacancy.", "notes_with_values_in_HSE06_unless_they_name_another_method": ["In this host HSE06 traps a hole with no defect, about 0.12 eV from its band's edge. So a defect binds one only by as much as its level is deeper than that.", "Some of these results are doubtful; see the notes after them."], "band_gap_eV": {"HSE06": 2.6, "DD-r²SCAN": 3.52, "HISS": 3.55, "r²SCAN": 1.67}, "level_above_valence_band_eV": {"HSE06": 2.4, "DD-r²SCAN": 2.7, "HISS": 2.83, "r²SCAN": 1.53}, "distance_between_the_minima_u½Å": {"HSE06": 3.04, "DD-r²SCAN": 3.03, "HISS": 3.07, "r²SCAN": 2.98}, "longest_move_of_an_atom_Å": {"HSE06": 0.25, "DD-r²SCAN": 0.25, "HISS": 0.28, "r²SCAN": 0.23}, "part_of_each_relaxation_energy_from_ions_beyond_the_cell_eV": 0.22, "states": [{"charge": 2, "net_spin_μB": 0, "structure_in_HSE06": "One N lies between the sites, with 2 O at 1.24 to 1.25 Å. A 6-fold site of In is empty, 1.12 Å from the N. A 4-fold site of O is empty, 2.43 Å from the N. The two empty sites are 2.21 Å apart.", "relaxation_energy_eV": {"HSE06": 1.52, "DD-r²SCAN": 1.6, "HISS": 1.68, "r²SCAN": 1.3}, "phonon_energy_meV": {"HSE06": 34, "DD-r²SCAN": 35, "HISS": 35, "r²SCAN": 33}, "Huang_Rhys_factor": {"HSE06": 41.0, "DD-r²SCAN": 42.0, "HISS": 44.0, "r²SCAN": 36.0}}, {"charge": 1, "net_spin_μB": 1, "structure_in_HSE06": "One N lies between the sites, with 2 O at 1.36 Å. A 6-fold site of In is empty, 1.10 Å from the N. A 4-fold site of O is empty, 2.34 Å from the N. The two empty sites are 2.21 Å apart.", "relaxation_is_a_rough_one_from_an_extended_curve_in": "HSE06, DD-r²SCAN, HISS and r²SCAN", "relaxation_energy_eV": {"HSE06": 1.48, "DD-r²SCAN": 1.65, "HISS": 1.67, "r²SCAN": 1.32}, "phonon_energy_meV": {"HSE06": 37, "DD-r²SCAN": 38, "HISS": 39, "r²SCAN": 35}, "Huang_Rhys_factor": {"HSE06": 37.0, "DD-r²SCAN": 41.0, "HISS": 40.0, "r²SCAN": 34.0}}], "electron_capture": {"reaction": "N_O–v_In(+2) + e⁻ → N_O–v_In(+1)", "centre": "attractive", "energy_released_eV": {"HSE06": 0.2, "DD-r²SCAN": 0.82, "HISS": 0.72, "r²SCAN": 0.13}, "barrier_rests_on_an_extended_curve_in": "HSE06, DD-r²SCAN and r²SCAN", "Marcus's_barrier_eV": {"HSE06": 0.28, "DD-r²SCAN": 0.1, "HISS": 0.14, "r²SCAN": 0.26}, "absorbed_light_that_frees_the_carrier_eV": {"HSE06": 1.72, "DD-r²SCAN": 2.42, "HISS": 2.4, "r²SCAN": 1.43}, "doubts_on_the_cross_section": "An attractive centre often captures much faster through its hydrogen-like states.", "direct_multiphonon_cross_section_at_300_K_cm²": {"HSE06": 7.8e-19, "DD-r²SCAN": 1.1e-15, "HISS": 2.8e-16, "r²SCAN": 1.3e-18}, "its_range_among_the_hybrids_in_decades": 3.1, "in_HSE06": {"coupling_eV_per_u½Å": 0.022, "coupling_taken_at": "N_O–v_In(+1)", "Sommerfeld_factor_at_300_K": 14.0, "coefficient_at_300_K_cm³_per_s": 1.9e-11, "cross_section_cm²": {"150 K": 1.5e-21, "450 K": 1e-17}, "its_activation_energy_near_300_K_eV": 0.2}}, "hole_capture": {"reaction": "N_O–v_In(+1) + h⁺ → N_O–v_In(+2)", "centre": "repulsive", "energy_released_eV": {"HSE06": 2.4, "DD-r²SCAN": 2.7, "HISS": 2.83, "r²SCAN": 1.53}, "barrier_on_the_curves_eV": {"r²SCAN": 0.01}, "Marcus's_barrier_eV": {"HSE06": 0.14, "DD-r²SCAN": 0.18, "HISS": 0.2, "r²SCAN": 0.01}, "emitted_light_eV": {"HSE06": 0.89, "DD-r²SCAN": 1.1, "HISS": 1.15, "r²SCAN": 0.24}, "its_width_at_0_K_eV": {"HSE06": 0.56, "DD-r²SCAN": 0.58, "HISS": 0.6}, "doubts_on_the_cross_section": "A point charge overstates the repulsion of so heavy or weakly screened a carrier.", "direct_multiphonon_cross_section_at_300_K_cm²": {"HSE06": 1.3e-23, "DD-r²SCAN": 2.4e-24, "HISS": 2.3e-24}, "its_range_among_the_hybrids_in_decades": 0.8, "in_HSE06": {"coupling_eV_per_u½Å": 0.011, "coupling_taken_at": "N_O–v_In(+1)", "Sommerfeld_factor_at_300_K": 3.1e-06, "coefficient_at_300_K_cm³_per_s": 6.6e-17, "cross_section_cm²": {"150 K": "under 1e-24", "450 K": 2e-22}, "its_activation_energy_near_300_K_eV": 0.18}}, "agreement_between_methods": {"the_level_lies": {"in the gap's upper half": "HSE06, DD-r²SCAN, HISS and r²SCAN"}, "the_lower_barrier_on_the_curves_is": {"the hole's": "HSE06 and r²SCAN", "the electron's": "DD-r²SCAN and HISS"}, "the_electron's_capture_is": {"not inverted": "HSE06, DD-r²SCAN, HISS and r²SCAN"}, "the_hole's_capture_is": {"inverted": "HSE06, DD-r²SCAN, HISS and r²SCAN"}, "range_of_λ_among_the_hybrids_as_percent_of_its_mean": 11}, "atoms_in_HSE06": {"orbital_that_takes_the_carrier": "By Löwdin's projections at x = 0.5 and one k-point, which can make like atoms differ, it has 50% on N1 (mostly p), 17% on O1 (mostly p) and 16% on O2 (mostly p), and 3% on the half of the atoms that is furthest from the defect.", "bonds_and_near_distances_that_change_most_Å_from_+2_to_+1": ["O1–In5 2.682 → 2.301", "O1–O5 3.251 → 3.546", "In4–O2 2.501 → 2.253", "O1–O3 4.034 → 4.255", "O5–O2 3.535 → 3.743", "O1–N1 1.240 → 1.357", "O2–N1 1.248 → 1.361", "In7–O2 2.487 → 2.387", "In6–O2 2.671 → 2.587"], "columns": "atom | place at x = 0, in Å from the defect's middle | move to x = 1, in Å | moments at x = 0 and 1, in μB | Bader charges likewise", "nearest_atoms": ["N1 | 0.22 -0.34 0.94 | -0.05 0.06 -0.06 | 0.00 0.64 | 0.61 0.28", "O1 | -0.06 -1.48 1.37 | -0.18 0.07 0.17 | 0.00 0.14 | -0.71 -0.87", "O2 | 1.26 0.15 1.41 | -0.03 0.13 0.10 | 0.00 0.13 | -0.72 -0.87", "In1 | -2.44 1.99 0.36 | 0.01 -0.02 0.01 | 0.00 0.00 | 1.92 1.92", "O3 | 2.01 0.70 -1.33 | 0.03 0.00 -0.05 | 0.00 0.00 | -1.27 -1.27", "O4 | -0.99 -1.89 -1.33 | -0.01 -0.02 -0.04 | 0.00 0.00 | -1.28 -1.27", "In2 | -1.98 -0.42 -2.36 | 0.00 0.00 -0.01 | 0.00 0.00 | 1.93 1.93", "In3 | 0.74 1.93 -2.41 | 0.00 0.00 -0.01 | 0.00 0.00 | 1.92 1.92", "O5 | 2.01 -2.34 -0.98 | 0.02 -0.02 -0.03 | 0.00 0.00 | -1.28 -1.28", "O6 | -3.26 0.50 -0.89 | -0.01 -0.01 -0.01 | 0.00 0.00 | -1.29 -1.29", "O7 | -0.42 0.51 -3.50 | 0.00 0.00 -0.01 | 0.00 0.00 | -1.29 -1.30", "O8 | -0.76 2.79 1.28 | -0.02 0.03 0.01 | 0.00 0.00 | -1.30 -1.30", "In4 | 0.53 2.04 2.88 | -0.01 -0.08 -0.04 | 0.00 0.02 | 1.97 1.98", "In5 | -2.13 -0.88 2.96 | 0.10 -0.03 -0.07 | 0.00 0.02 | 1.96 1.98", "In6 | 2.78 1.96 0.15 | -0.05 -0.04 0.02 | 0.00 0.00 | 1.96 1.96", "In7 | 3.20 -0.36 2.89 | -0.07 0.03 -0.05 | 0.00 0.01 | 1.97 1.97"]}, "curves_in_HSE06": {"columns": "x | Q in u½Å | the cell's energy in eV above its own minimum, of N_O–v_In(+2) | of N_O–v_In(+1). Brackets mark a point that the curve leaves out, as one charge's electrons are changing their state there or before it, and a dash one that wasn't obtained.", "points": ["-1.50 | -4.56 | 2.579 | (2.867)", "-1.08 | -3.28 | 1.384 | (1.680)", "-0.69 | -2.11 | 0.590 | (0.893)", "-0.33 | -1.00 | 0.136 | (0.444)", "0.00 | 0.00 | 0.000 | (0.311)", "0.25 | 0.76 | 0.080 | (0.390)", "0.50 | 1.52 | 0.323 | 0.342", "0.75 | 2.28 | 0.728 | 0.090", "1.00 | 3.04 | 1.294 | 0.000", "1.31 | 4.00 | 2.225 | 0.157", "1.61 | 4.89 | 3.311 | 0.624", "1.89 | 5.75 | 4.564 | 1.434", "2.16 | 6.58 | (6.040) | 2.648"]}, "host_crystal": {"primitive_cell_Å": ["5.0785 5.0785 5.0785", "5.0785 -5.0785 -5.0785", "-5.0785 5.0785 -5.0785"], "supercell_matrix": [[-1, 1, 0], [-1, -1, -2], [-1, -2, -1]], "nearest_image_Å": 14.4, "means_over_directions_in_r²SCAN": {"optical_permittivity": 4.31, "static_permittivity": 10.5, "mean_longitudinal_optical_phonon_meV": 70}, "masses_of_one_band_and_valley_in_HSE06": {"electron": {"density_of_states": 0.22, "harmonic_mean": 0.22}, "hole": {"density_of_states": 5.0, "harmonic_mean": 4.4}}}, "notes_on_the_results": {"notes_with_values_in_HSE06_unless_they_name_another_method": ["In N_O–v_In(+2), N has left its site.", "In N_O–v_In(+1), N has left its site.", "N_O–v_In(+1) is never the lowest charge (a negative U), by at least 0.02 eV: +2 and 0 are equal at 2.38 eV from the valence band's edge.", "When the lowest N_O–v_In(+2) was given an electron, a carrier stayed spread over the cell as it relaxed."]}, "run_times": ["HSE06 relaxation and search for lower electronic states in our DFT code, 4 runs (159 atoms): 22 to 38 s each on one H100.", "HSE06 in our DFT code: both charges' relaxations, the points of both curves, and the searches for lower electronic states (159 atoms): 203 s on one H100.", "HSE06 relaxation of the perfect supercell, and band edges in the primitive cell, in our DFT code (160 atoms): 18 s on one H200.", "HSE06 electron–phonon couplings with the band edges in our DFT code (159 atoms): 160 s on one H100.", "DD-r²SCAN in our DFT code: both charges' relaxations, the points of both curves, and the searches for lower electronic states (159 atoms): 368 s on one H100.", "DD-r²SCAN relaxation of the perfect supercell, and band edges in the primitive cell, in our DFT code (160 atoms): 17 s on one H100.", "HISS in our DFT code: both charges' relaxations, the points of both curves, and the searches for lower electronic states (159 atoms): 297 s on one H100.", "HISS relaxation of the perfect supercell, and band edges in the primitive cell, in our DFT code (160 atoms): 38 s on one H200.", "r²SCAN in our DFT code: both charges' relaxations, the points of both curves, and the searches for lower electronic states (159 atoms): 1,218 s on 32 vCPUs (AMD EPYC 9755).", "r²SCAN relaxation of the perfect supercell, and band edges in the primitive cell, in our DFT code (160 atoms): 28 s on 32 vCPUs (AMD EPYC)."]}